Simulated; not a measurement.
{"title": "BCl* → B* + Cl*, bridging the two atoms of one dimer (Ge and Ge) on Ge(001)-2×1", "sort": "decomposition of an adsorbed fragment", "process": "epitaxy on Ge from the vapour, or its doping, pretreatment or contamination", "equation": "BCl* → B* + Cl*", "surface": "Ge(001)-2×1: rows of dimers, eight to a cell. It is clean but for the reacting site. The site is the two atoms of one dimer (Ge and Ge), which the group bridges. In the equation, * marks a group on the surface.", "series": [{"series": "decomposition of an adsorbed fragment, as the reaction changes (crystal: Ge; face: (001)-2×1; cover of the other sites: none; bridging the two atoms of one dimer (Ge and Ge))", "what_changes": "the reaction", "here": "BCl* → B* + Cl*"}, {"series": "decomposition of an adsorbed fragment, as the crystal changes (reaction: BCl* → B* + Cl*; face: (001)-2×1; cover of the other sites: none; site: the two atoms of one dimer, bridged)", "what_changes": "the crystal", "here": "Ge, bridging the two atoms of one dimer (Ge and Ge)"}, {"series": "decomposition of an adsorbed fragment, as the site changes (reaction: BCl* → B* + Cl*; crystal: Ge; face: (001)-2×1; cover of the other sites: none)", "what_changes": "the site", "here": "bridging the two atoms of one dimer (Ge and Ge)"}], "method": {"slab": "The slab has 7 atomic layers, and was built at the bulk's r²SCAN+rVV10 lattice constants. Its lowest two layers are held, as is the underside's ending of H. The top's reconstruction and cover were chosen, and weren't tested against others. For this record DFT relaxed all but the 64 held atoms of the slab's 146 (BGe₁₁₂H₃₂Cl), in a periodic cell of 16.00 by 16.00 Å at 90° (2.56 nm²) that is 25 Å high.", "dft": "Plane-wave PAW DFT in our DFT code, with a cutoff of 510 eV (around which the plane waves fade out), the single k-point (0.25, 0.25), Gaussian smearing of 0.02 eV and a dipole correction. Structures were converged on r²SCAN+rVV10's own forces, to 0.03 eV/Å unless a doubt says otherwise, by our optimiser, in which a learned potential only chooses the next point. Each energy is then a single point with a search for lower electronic states, magnetic ones included. The values in HSE06-D3(BJ), rev-vdW-DF2 and RPBE are such single points on r²SCAN+rVV10's structures, and not those methods' own minima or saddles. RPBE has no dispersion term, so can put a state that dispersion binds, as it does a large adsorbed molecule, far too high.", "search": "Paths were searched with the potential PET-MAD (PET-MAD-S 1.6, learned from r²SCAN without spin), with D3(BJ) added. From 4 choices of reacting atoms it relaxed 100 poses with the bonds half made, tried to climb from 6 of them to saddles, and drove the bonds from 10 other starts, and found 16 paths, repeats included. One of the lowest paths was then tried in DFT. Each saddle has a negative curvature in DFT, and was followed down on both sides. A lower path, or another reaction altogether, may exist.", "zero_point_terms": "They are harmonic, from the vibrations of 9 atoms at and around the reacting bonds, with all the others held. Each is for r²SCAN+rVV10's own states, and needn't suit a method whose value is between others.", "warnings": "The optimiser's points go through the program's interface for dynamics, which can warn of a trajectory's energy whenever the search jumps to an unrelated structure. A real change of electronic state at a given structure shows against its single point, and is then listed as a doubt."}, "known_errors": ["This sort of step missed our check against measurements. Against a barrier that we estimated from the measured lifetime of SiH₃ on Si(001) and an assumed prefactor, with zero-point terms added and the lowest of our mechanisms, r²SCAN+rVV10 was 0.34 eV too low (36% of its size). On the same structures the error was 0.34 eV (37%) in HSE06-D3(BJ), 0.53 eV (56%) in rev-vdW-DF2, 0.40 eV (43%) in RPBE.", "In 94 random steps of this kind, a second search with two to four times the tries found a path more than 0.1 eV lower, or one with no barrier, in 6, where barriers averaged 1.0 eV. Six slower ones hadn't ended, and neither search can find a mechanism that wasn't among its routes.", "On our structures, mostly of non-metals, VASP's single points repeated 133 of r²SCAN+rVV10's barriers to 0.008 eV on average (1% of their mean size), and 159 reaction energies to 0.012 eV (1%). A finer k-mesh moved such values by under 0.01 eV on average (under 1%), and by 0.17 eV at most.", "Energies are electronic ones, extrapolated to no smearing, with no zero-point, thermal or entropy terms and no spin–orbit coupling. They hold for this slab and coverage, and the slab's size wasn't varied for this case."], "reacting_bonds": {"site_and_mechanism": "the group's Cl moves to a surface Ge atom that is two bonds from its site", "bonds_to_form": ["Cl146–Ge16"], "bonds_to_break": ["B145–Cl146"]}, "outcome": "One saddle was found on the path.", "values": [{"quantity": "barrier", "definition": "The energy of the saddle less that of the surface before the step.", "eV": {"r²SCAN+rVV10": 1.27, "HSE06-D3(BJ)": 1.23, "rev-vdW-DF2": 1.08, "RPBE": 1.19}, "agreement": "The slab's 3 methods with dispersion span 0.19 eV, or 15% of r²SCAN+rVV10's value.", "zero_point_term_to_add_eV": {"r²SCAN+rVV10": -0.04}}, {"quantity": "reverse barrier", "definition": "The energy of the saddle less that of the path's end.", "eV": {"r²SCAN+rVV10": 1.05, "HSE06-D3(BJ)": 1.11, "rev-vdW-DF2": 0.99, "RPBE": 1.11}, "agreement": "The slab's 3 methods with dispersion span 0.12 eV, or 11% of r²SCAN+rVV10's value.", "zero_point_term_to_add_eV": {"r²SCAN+rVV10": -0.01}}, {"quantity": "reaction energy", "definition": "The energy of the path's end less that of the surface before the step. It's negative where the step releases energy. The product is the minimum in which this path ends, and may not be the lowest.", "eV": {"r²SCAN+rVV10": 0.22, "HSE06-D3(BJ)": 0.13, "rev-vdW-DF2": 0.09, "RPBE": 0.09}, "agreement": "The slab's 3 methods with dispersion agree on the sign, and span 0.13 eV, or 59% of r²SCAN+rVV10's value. RPBE, without dispersion, has the same sign as r²SCAN+rVV10.", "zero_point_term_to_add_eV": {"r²SCAN+rVV10": -0.02}}], "rate_constants": {"about": "log₁₀ of rates in s⁻¹ over one saddle at one site, by harmonic transition-state theory. Each takes its method's energies, and r²SCAN+rVV10's quantum vibrations of the atoms that the zero-point terms cover, with those under 50 cm⁻¹ raised to that. The spread is that of the methods with dispersion. It isn't the whole error, since tunnelling, other paths, anharmonic motion and the other atoms' entropy are left out. None is given where a barrier is too low for the theory, or from a molecule that the method binds by under 3kT. They haven't been checked against measurements, and aren't rates of growth or etching.", "tables": [{"of": "From the surface before the step over the saddle.", "rates": [{"celsius": 300, "log10_per_second": {"r²SCAN+rVV10": 1.6, "HSE06-D3(BJ)": 2.0, "rev-vdW-DF2": 3.3, "RPBE": 2.3}, "spread_in_decades": 1.7}, {"celsius": 400, "log10_per_second": {"r²SCAN+rVV10": 3.2, "HSE06-D3(BJ)": 3.6, "rev-vdW-DF2": 4.7, "RPBE": 3.8}, "spread_in_decades": 1.5}, {"celsius": 500, "log10_per_second": {"r²SCAN+rVV10": 4.5, "HSE06-D3(BJ)": 4.8, "rev-vdW-DF2": 5.7, "RPBE": 5.0}, "spread_in_decades": 1.2}]}, {"of": "Backwards from the path's end over the saddle.", "rates": [{"celsius": 300, "log10_per_second": {"r²SCAN+rVV10": 3.0, "HSE06-D3(BJ)": 2.5, "rev-vdW-DF2": 3.6, "RPBE": 2.5}, "spread_in_decades": 1.1}, {"celsius": 400, "log10_per_second": {"r²SCAN+rVV10": 4.4, "HSE06-D3(BJ)": 4.0, "rev-vdW-DF2": 4.9, "RPBE": 4.0}, "spread_in_decades": 0.9}, {"celsius": 500, "log10_per_second": {"r²SCAN+rVV10": 5.4, "HSE06-D3(BJ)": 5.1, "rev-vdW-DF2": 5.8, "RPBE": 5.0}, "spread_in_decades": 0.7}]}]}, "notes": ["A separate search over sites and conformers found no product of this equation alone that lies more than 0.05 eV below this path's."], "states": {"about": "All of these are r²SCAN+rVV10's, unless a key names another method. An atom's number is its place in the cell, and a bonded neighbour is any atom within about 1.3 times the sum of the covalent radii, which at a saddle can be a mere contact. Energies count from the surface before the step, with any arriving gas far away. An imaginary wavenumber is from DFT's curvature along a direction that the optimiser's model gave, so its size is a lower limit. Bader's charges are left out where their basins were doubtful, and on a slab with covalent bonds between like atoms, where their signs can mislead. Löwdin's are on another scale, and are too positive by the electrons that their orbitals miss, as their mean shows. A slab's gap and edges are those of the whole thin slab at its k-points, surface states and underside included, so they aren't the material's own. Those points omit Γ, so they can overstate even the slab's gap, and serve only to compare states. The dipole is the whole cell's, and is positive where its positive end is on top.", "in_order": [{"state": "the surface before the step", "is": "a minimum", "energy_eV": 0.0, "lengths_Å": {"Cl146–Ge16": 3.99, "B145–Cl146": 1.74}, "bonded_neighbours_Å": {"Ge16": "Ge32 2.44, Ge28 2.45, Ge15 2.51", "B145": "Cl146 1.74, Ge11 1.99, Ge12 2.03", "Cl146": "B145 1.74"}, "loewdin_charges_e": {"Ge16": 0.21, "B145": -0.22, "Cl146": 0.06, "mean of all atoms": 0.03}, "gap_eV": {"r²SCAN+rVV10": 0.62, "HSE06-D3(BJ)": 0.94}, "band_edges_from_the_vacuum_eV": {"r²SCAN+rVV10": {"highest_filled": -5.05, "lowest_empty": -4.43}, "HSE06-D3(BJ)": {"highest_filled": -5.12, "lowest_empty": -4.18}}, "dipole_e_Å": -0.16}, {"state": "the path's start", "is": "a minimum", "energy_eV": 0.0, "lengths_Å": {"Cl146–Ge16": 4.01, "B145–Cl146": 1.74}}, {"state": "the saddle", "is": "a saddle", "energy_eV": 1.27, "lengths_Å": {"Cl146–Ge16": 2.4, "B145–Cl146": 2.48}, "angles_deg": {"B145–Cl146–Ge16": 86}, "imaginary_wavenumber_per_cm": 226, "bonded_neighbours_Å": {"Ge16": "Cl146 2.40, Ge28 2.47, Ge32 2.53, Ge15 2.54", "B145": "Ge12 1.98, Ge11 2.09, Ge28 2.23", "Cl146": "Ge16 2.40"}, "loewdin_charges_e": {"Ge16": 0.26, "B145": -0.34, "Cl146": -0.2, "mean of all atoms": 0.03}, "gap_eV": {"r²SCAN+rVV10": 0.75, "HSE06-D3(BJ)": 1.1}, "dipole_e_Å": -0.24, "other_bonds_since_the_reactants": "Ge28–B145 formed"}, {"state": "the path's end", "is": "a minimum", "energy_eV": 0.22, "lengths_Å": {"Cl146–Ge16": 2.22, "B145–Cl146": 4.51}, "bonded_neighbours_Å": {"Ge16": "Cl146 2.22, Ge28 2.49, Ge32 2.50, Ge15 2.59", "B145": "Ge12 1.96, Ge11 2.04, Ge24 2.23, Ge28 2.31", "Cl146": "Ge16 2.22"}, "loewdin_charges_e": {"Ge16": 0.28, "B145": -0.54, "Cl146": -0.29, "mean of all atoms": 0.03}, "gap_eV": {"r²SCAN+rVV10": 0.74, "HSE06-D3(BJ)": 1.08}, "dipole_e_Å": -0.29, "other_bonds_since_the_reactants": "Ge24–B145 and Ge28–B145 formed"}]}, "structures": {"about": "Positions in Å of the reacting groups and the atoms that hold them, with the vacuum along +z. The slab is periodic in its plane, so two bonded atoms may be printed a cell apart. The minima and saddles are r²SCAN+rVV10's.", "the path's start": "Ge11 8.41 7.96 15.35; Ge12 11.57 8.00 15.51; Ge15 8.57 12.01 15.74; Ge16 10.96 12.05 14.95; Ge24 11.87 6.04 14.07; Ge28 11.93 9.97 14.10; Ge32 11.90 14.15 14.14; B145 9.90 8.42 16.59; Cl146 9.91 9.55 17.91", "the saddle": "Ge11 8.92 8.32 14.96; Ge12 12.71 7.83 15.78; Ge15 8.46 12.16 15.71; Ge16 10.93 11.91 15.17; Ge24 12.05 6.10 14.07; Ge28 11.80 9.92 13.98; Ge32 11.90 14.07 14.28; B145 10.91 8.62 15.55; Cl146 11.15 10.53 17.12", "the path's end": "Ge11 8.92 8.02 14.78; Ge12 12.63 8.20 15.99; Ge15 8.63 11.99 15.81; Ge16 11.17 11.95 15.29; Ge24 11.89 6.20 14.09; Ge28 11.89 9.92 14.05; Ge32 11.90 14.06 14.17; B145 10.96 8.02 14.98; Cl146 12.21 11.71 17.24"}, "run_times": ["relaxations with the learned potential PET-MAD and D3(BJ) (146 atoms): 51 s on 8 vCPUs (Intel Xeon).", "r²SCAN+rVV10 relaxation in our DFT code, with the learned potential PET-MAD choosing the steps, 7 runs (146 atoms): 102 to 870 s each on 16 vCPUs (AMD EPYC, Intel Xeon).", "r²SCAN+rVV10 single point in our DFT code, with a search for lower electronic states, 10 runs (146 atoms): 322 to 1,141 s each on 16 vCPUs (AMD EPYC, Intel Xeon).", "search for the step's paths with the learned potential PET-MAD and D3(BJ) (146 atoms): 1,031 s on 16 vCPUs (AMD EPYC).", "r²SCAN+rVV10 search for saddles and their ends in our DFT code, with the learned potential PET-MAD choosing the steps (146 atoms): 2,473 s on 16 vCPUs (Intel Xeon).", "rev-vdW-DF2 single point in our DFT code, with a search for lower electronic states (146 atoms): 165 s on 16 vCPUs (AMD EPYC).", "RPBE single point in our DFT code, with a search for lower electronic states (146 atoms): 306 s on 16 vCPUs (AMD EPYC 9755).", "HSE06-D3(BJ) single point in our DFT code, with a search for lower electronic states (146 atoms): 39 s on one H100.", "rev-vdW-DF2 single points on 2 structures in our DFT code, with a search for lower electronic states (146 atoms): 758 s on 16 vCPUs (Intel Xeon).", "RPBE single points on 2 structures in our DFT code, with a search for lower electronic states (146 atoms): 1,069 s on 16 vCPUs (Intel Xeon).", "HSE06-D3(BJ) single points on 2 structures in our DFT code, with a search for lower electronic states (146 atoms): 78 s on one H100.", "r²SCAN+rVV10 force constants by finite differences in our DFT code, 3 runs (146 atoms): 1,125 to 1,287 s each on 16 vCPUs (AMD EPYC).", "search for the lowest product with the learned potential PET-MAD and D3(BJ) (146 atoms): 342 s on 16 vCPUs (AMD EPYC)."]}